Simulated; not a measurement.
{"formula": "Hf2TiGa", "space_group": "P4/mmm", "property": "orbital make-up of the electronic states", "method": {"name": "r²SCAN, with Löwdin's projections of the states", "program": "our DFT code", "known_error": "In our tests on 61 crystals, our DFT code and VASP agreed within 0.05 eV on a centre and 1 point on a share nine times in ten, but another choice of orbitals often changes a share by 10 to 60% of itself, and typically moves a centre by 0.1 eV, or by 0.3 for an early metal's d and 0.7 for a metal's p."}, "notes": ["Our DFT code projects the states on free atoms' orbitals, made orthogonal by Löwdin's method, and our own script averages over energy, so counts and shares are approximate.", "A shell's centre is the mean energy of the middle 80% of its filled states, over all its element's atoms, and its marks are the means around their 10% and 90% points. Its count includes its share of the bonds, so a formally empty shell has one too.", "Energies are from the Fermi level, and states are counted down to −17 eV. A shell may have gaps between its marks, so its centre is a mean and needn't be a level. Weight in a distant band can pull a mark far out, and the centre too.", "Densities of states are of both spins, and are converged to about 5%, except beside narrow peaks and in dips. Those at the Fermi level are averaged over about 0.1 eV, so beside a steep edge they take in its tail.", "The rest of the states lies in shells that aren't named, such as most elements' outer s, or in no orbital, as between the atoms. Most metals' empty p shells aren't projected on, so their neighbours' counts and shares take in part of that weight.", "These states are calculated without spin–orbit coupling, which would split Hf 5d."], "caution": "The crystal's structure or ground state is in some doubt; see the notes after the results.", "structure": {"cell": {"a": 4.246, "c": 4.122}, "sites": [["Hf", "2e", 0, 0.5, 0.5], ["Ti", "1a", 0, 0, 0], ["Ga", "1c", 0.5, 0.5, 0]], "relaxed_in": "r²SCAN", "starting_structure": "a calculated one from the Alexandria database"}, "values": {"filled_shells": {"Hf 5d": {"electrons_per_atom": 3.2, "centre_eV": -1.8, "lower_mark_eV": -4.7, "upper_mark_eV": -0.4}, "Ti 3d": {"electrons_per_atom": 2.8, "centre_eV": -1.31, "lower_mark_eV": -3.3, "upper_mark_eV": -0.3}, "Ga 4s": {"electrons_per_atom": 1.1, "centre_eV": -7.12, "lower_mark_eV": -8.3, "upper_mark_eV": -4.7}, "Ga 4p": {"electrons_per_atom": 2.5, "centre_eV": -2.76, "lower_mark_eV": -4.9, "upper_mark_eV": -1.2}}, "states_at_the_fermi_level_per_eV_per_atom": 0.74, "mean_states_per_eV_per_atom_in_ranges_from_the_fermi_level": {"−1.5 to 0 eV": 0.83, "−0.3 to 0 eV": 0.81, "0 to 0.3 eV": 0.73, "0 to 1.5 eV": 0.86}, "shares_at_the_fermi_level_percent": {"Hf 5d": 50, "Ti 3d": 33, "Ga 4p": 8, "Ga 4s": 1, "the rest": 9}, "states_at_the_fermi_level_per_eV_per_atom_of_its_element": {"Hf 5d": 0.74, "Ti 3d": 0.97, "Ga 4s": 0.018, "Ga 4p": 0.23}}, "ground_state": {"method": "r²SCAN", "program": "our DFT code", "energy_above_hull_meV_per_atom": 106, "magnetic_order": "antiferromagnetic"}, "notes_on_the_results": {"notes": ["Within 1.5 eV of the Fermi level the density of states, per eV and atom and averaged over about 0.1 eV, is highest (1.41) at +0.70 eV. It stays above half of that from +0.12 to +1.08 eV. Within 1.5 eV of the Fermi level it is lowest (0.22) at +1.40 eV.", "The remaining notes are on the crystal's structure and ground state.", "Only some starts reach its moments, and DFT often gives such a metal moments that the real one lacks, so this one's may not be real."]}, "run_times": {"this_property": ["Our DFT code, r²SCAN single point with density of states (8 atoms, 405 k-points, 2,048-point k-mesh for the density of states, spin-polarised): 32 s on 16 vCPUs (AMD EPYC)."]}}